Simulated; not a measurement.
{"formula": "Hf2RuPdBi2", "space_group": "I-42d", "property": "point defect", "of": {"defect": "interstitial H"}, "method": {"name": "HSE06 supercell at one k-point, with the atoms held where r²SCAN left them after a search in PBEsol, and corrected for its size", "program": "VASP 6.6.1, with our DFT code for the band gap and the permittivities, and pydefect 0.10.1 for the correction", "known_error": "Hydrogen's levels were 0.09 eV from measured ones on average in eight semiconductors."}, "notes": ["This method can miss carriers that trap themselves on low-spin Co in its oxides, so it may miss one on Pd and Ru here, and a shallow level may in truth be deep.", "Only its likeliest places were calculated, so a lower one may have been missed. Only the nearest neighbours are listed, so longer bonds may be left out.", "A shallow level's depth isn't the hybrid's own, since the model takes its mass and permittivity from the study in r²SCAN.", "The remaining notes are on the crystal's structure and ground state.", "Without spin–orbit coupling, the gap in r²SCAN of a compound of Pb, Bi or Po can be far wider than the real one, as it is in PbTe and Bi₂Te₃."], "caution": "Some of these results are doubtful; see the notes after them.", "values": {"host_band_gap_eV": 0.55, "stable_charges": [1, 0], "transition_levels": [{"charges": "+1/0", "above_valence_band_eV": 0.55, "below_conduction_band_eV": 0.0, "kind": "shallow donor"}]}, "structure": {"cell": {"a": 6.424, "c": 12.797}, "sites": [["Hf", "8d", 0.2403, 0.25, 0.125], ["Ru", "4a", 0, 0, 0], ["Pd", "4b", 0, 0, 0.5], ["Bi", "8d", 0.7517, 0.25, 0.125]], "relaxed_in": "r²SCAN", "starting_structure": "a calculated one from the Open Quantum Materials Database"}, "ground_state": {"method": "r²SCAN", "program": "our DFT code", "energy_above_hull_meV_per_atom": 31, "magnetic_order": "none"}, "notes_on_the_results": {"notes": ["Charges from +1 to −1 were calculated, in a supercell of 60 atoms whose images lie 12.0 Å apart. There, at one mean-value k-point, away from Γ, VASP relaxed twelve defect structures with PBEsol, and then, with r²SCAN, the best at each charge that the defect held. A relaxation stops, often at its first step in the second functional, once it is predicted to gain under 4 meV more in the first or 8 meV in the second, and that gain is counted. One that runs out of steps may have up to 50 meV left. The size correction (after Kumagai and Oba) uses a static permittivity of 25 to 26 by axis, from our DFT code's perturbation theory with r²SCAN. That functional gives this crystal a direct gap of only 0.34 eV, so the permittivity is a rough one, from a coarse k-mesh that avoids the points of high symmetry.", "VASP then ran HSE06 on three of the defect's structures and on the perfect cell, with the atoms held. Those are the states that were stable in r²SCAN or might become so, and the hybrid hasn't tested any other charge. The valence-band top is the perfect cell's highest level, moved by r²SCAN's step from its k-point to the true top, and the gap of 0.6 eV is HSE06's by our DFT code. These values leave out spin–orbit coupling, which widens the ground state's gap by 0.03 eV.", "As the Fermi level rises through the gap, the defect's charge goes from +1 to 0. (+1/0) is shallow: no deeper state of its electron was found, and a hydrogen-like model with a calculated band mass of 0.17 free-electron masses binds it by under 0.01 eV. No negative state was found to be stable in the gap (though the crossing (+1/−1) lies only 0.15 eV inside the conduction band).", "Counting from the valence-band top, the study from r²SCAN's energies, in the same gap, has (+1/0) shallow, under 0.01 eV from the conduction-band bottom by a hydrogen-like model.", "At a charge of +1, it has 1 Ru at 1.65 Å.", "In HSE06 some of the charge is in a band at a charge of 0, so that state is left out.", "These further numbers aren't settled. A state at a charge of 0 isn't counted, since some of the charge is in a band. If it is counted, then by HSE06's own states, at +1, 0 and −1, (+1/0) lies 0.33 eV inside the conduction band. The energy of so spread an electron depends on the cell. At its one k-point, the perfect crystal's lowest empty level lies 0.52 eV above the conduction-band bottom, and the electron gains up to 0.10 eV by exchange with itself."]}, "run_times": {"this_property": ["Our DFT code, r²SCAN single point (12 atoms, 32 k-points): 10 s on 4 vCPUs (AMD EPYC).", "Our DFT code, HSE06 single point with band energies (12 atoms, 75 k-points, bands at 2 k-points): 2.3 min on 16 vCPUs (AMD EPYC).", "Our DFT code, r²SCAN single point with band energies (12 atoms, 75 k-points, bands at 4 k-points): 17 s on 4 vCPUs (AMD EPYC).", "Our DFT code, r²SCAN DFPT permittivity and Born charges with their ground state (12 atoms, 32 k-points): 19 min on 4 vCPUs (AMD EPYC).", "Our DFT code, r²SCAN DFPT Γ-point phonons with their ground state (12 atoms, 32 k-points): 15 min on 16 vCPUs (AMD EPYC).", "pydefect, finite-size charge corrections, 14 runs: 2 s each on 4 vCPUs, summing to 28 s.", "Its runs, timed or not, include those on the perfect crystal, and the semilocal search for the defect's structures."]}}